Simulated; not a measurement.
{"formula": "TiVGa2", "space_group": "P4/mmm", "property": "electric field gradients and quadrupole couplings", "method": {"name": "r²SCAN", "program": "dft", "known_error": "In our tests on 74 crystals, none a known magnet or with a U, 83 quadrupole couplings lay typically 10% from the measured ones, but small ones can be far off, and in four salts with nearly degenerate d orbitals Fe's Mössbauer splittings were mostly 1.6 to 3 times too large."}, "notes": ["The gradients are for atoms at rest. Vzz is the tensor's principal value of largest size. A coupling is the size of eQVzz/h, for the isotope's tabulated quadrupole moment Q (Stone, IAEA, INDC(NDS)-0833, 2021).", "The gradients are those of the magnetic state, whose order, uneven filling of the orbitals or slight distortion can give a site a gradient or an asymmetry that the structure's symmetry forbids. Where it makes a site's atoms differ, the largest is given. An NQR line leaves out the hyperfine field of that order, which would split it."], "caution": "Some of these results are doubtful; see the notes after them.", "structure": {"cell": {"a": 2.749, "c": 7.869}, "sites": [["Ti", "1a", 0, 0, 0], ["V", "1b", 0, 0, 0.5], ["Ga", "2h", 0.5, 0.5, 0.2553]], "relaxed_in": "r²SCAN", "starting_structure": "a calculated one from the Alexandria database"}, "values": {"sites": {"Ti": {"Vzz_1e21_V_per_m2": 3.02, "asymmetry": 0.0, "isotope": "49Ti", "quadrupole_coupling_size_MHz": 18.0, "highest_NQR_line_MHz": 3.86}, "V": {"Vzz_1e21_V_per_m2": 0.48, "asymmetry": 0.0, "isotope": "51V", "quadrupole_coupling_size_MHz": 0.598, "highest_NQR_line_MHz": 0.128}, "Ga": {"Vzz_1e21_V_per_m2": -7.83, "asymmetry": 0.0, "Vzz_axis": "along c", "isotope": "69Ga", "quadrupole_coupling_size_MHz": 32.4, "highest_NQR_line_MHz": 16.2}}}, "ground_state": {"method": "r²SCAN", "program": "dft", "energy_above_hull_meV_per_atom": 17, "magnetic_order": "antiferromagnetic"}, "notes_on_the_results": {"notes": ["By Löwdin's projections, Ga's p orbital along the axis of Vzz holds 1.00 electrons, and the two across it 0.76 each on average. These counts move charge from anions to cations, so they compare only between sites with like neighbours, and to about 0.03 electron. In our tests such counts followed large changes of a gradient, but not always those of about 10%.", "At Ti and V, a coarser mesh of k-points may change the gradient by up to a quarter, or by 0.04 × 10²¹ V/m² where it is small.", "The remaining notes are on the crystal's structure and ground state.", "Another structure of this formula, one from Alexandria in space group P4/mmm too but with its atoms arranged differently, lies 14 meV per atom below the crystal.", "Only some starts reach its moments, and DFT often gives such a metal moments that the real one lacks, so this one's may not be real."]}, "run_times": {"this_property": ["r²SCAN single point with electric field gradients, 2 runs (8 atoms, spin-polarised): 21 s (1,536 k-points) and 30 s (3,150 k-points) on 16 vCPUs.", "r²SCAN single point (8 atoms, 810 k-points, spin-polarised): 38 s on 4 vCPUs (AMD EPYC).", "Together these used 16 vCPU-minutes."]}}